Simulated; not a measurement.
{"formula": "La3MgAl2O9", "space_group": "P-3m1", "property": "magnetocrystalline anisotropy and orbital moments", "method": {"name": "r²SCAN with spin–orbit coupling, by second variation with a local stand-in for r²SCAN's exchange–correlation kernel in the spins' response", "program": "dft", "known_error": "On 20 ferromagnetic metals in our tests, given their measured structures and orders, it had the measured easy direction for 15 and the anisotropy constant within a factor of two for 10, but another order can reverse its sign."}, "notes": ["These values belong to the calculated collinear order, which may well not be the real one, and another order would have others.", "The finest k-mesh has 2,304 points, with 100 empty bands and a smearing of 0.1 eV.", "An element's sites are numbered as they come in the structure.", "The remaining notes are on the crystal's structure and ground state.", "r²SCAN can give a metal moments that are too large, or that the real one lacks, and can choose the wrong order."], "caution": "The crystal's structure or ground state is in some doubt; see the notes after the results.", "structure": {"cell": {"a": 5.402, "c": 6.667}, "sites": [["La", "1a", 0, 0, 0], ["La", "2d", "1/3", "2/3", 0.3381], ["Mg", "1b", 0, 0, 0.5], ["Al", "2d", "1/3", "2/3", 0.8389], ["O", "3e", 0.5, 0, 0], ["O", "6i", 0.1722, 0.8278, 0.6748]], "relaxed_in": "r²SCAN", "starting_structure": "a calculated one from the Alexandria database"}, "values": {"anisotropy_constant_MJ_per_m3": null}, "ground_state": {"method": "r²SCAN", "program": "dft", "energy_above_hull_meV_per_atom": 77, "magnetic_order": "ferromagnetic", "kind_of_order_is_decided_in_this_method": false}, "notes_on_the_results": {"notes": ["None of the figures below is given as a value, since it is an oxide or a halide that comes out as a metal, which is often false and then spoils the anisotropy.", "Spin–orbit coupling is added to the collinear state by second variation. In r²SCAN the spin moments within atomic spheres are O1 0.06, O2 0.13 μB. The net spin moment gives μ₀M = 0.07 T.", "The spins come out lying in the plane at right angles to c. Along c they cost 0.0179 meV per magnetic atom more, so K = −0.102 MJ/m³, to within about 0.026 from the k-points and their smearing.", "Orbital moments within atomic spheres, in second variation, with the spins along c and then along a, and positive where parallel to the atom's spin: O2 0.006 and 0.004 μB.", "The remaining notes are on the crystal's structure and ground state.", "The magnetic order is undecided, since a rougher run with opposed spins, which are slight within the atomic spheres, ended near or below parallel spins and wasn't followed up.", "The ground state's Fermi level lies about 0.2 eV below a gap of about 3.7 eV, with 1 hole between them for every 15 atoms. The crystal's carriers and moments are those of holes in its anions' p bands. A functional without exact exchange spreads such holes too far, and so can a hybrid on the same symmetric structure. A real crystal would probably trap them, on single anions or in bonds between two, and not be a magnetic metal."]}, "run_times": {"this_property": ["r²SCAN single point with force-theorem magnetic anisotropy, 2 runs (15 atoms, 288 k-points, spin-polarised): 37 s and 91 s (2,304-point k-mesh for the non-self-consistent bands) on 16 vCPUs (Intel Xeon).", "pymatgen, Ewald sums of magnetic dipoles: 1 s on 4 vCPUs (Intel Xeon).", "Together these used 34 vCPU-minutes."]}}